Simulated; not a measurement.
{"formula": "Hf2CoZn", "space_group": "P4/mmm", "property": "magnetic ground state among collinear orders", "method": {"name": "r²SCAN", "program": "dft", "known_error": "On metals of V to Ni other than oxides and halides in our tests, it told rightly whether a magnet has a net moment or is an antiferromagnet in 82 of 96, made strong magnets' net moments 14% too large on average, and gave moments to 13 of 22 that have no magnetic order. Its competing phases and elements may have used any of our builds. Put on one zero, their energies agreed within 0.13 meV per atom in nine of ten, but about one magnetic run in fifty ended in another state."}, "notes": ["The moments are spins alone, and a site's is that within a sphere whose radius is about 0.4 of its atom's shortest bond.", "The values with spin–orbit coupling rest on a further run, with no atom moved and the spins started along c. All the others leave it out.", "r²SCAN puts the magnetic metals Cr, Fe and Co too low in energy beside many of their compounds, so one that has been made can seem unstable, most of all where that element is among its competing phases.", "Plain r²SCAN's moments in the antiferromagnetic metals that we tested were about right where the measured ones are large, but 1 to 2 μB too high where those are about 2 μB or less. Plain r²SCAN also gives moments, small or large, to many metals that have no magnetic order."], "caution": "Some of these results are doubtful; see the notes after them.", "structure": {"cell": {"a": 4.569, "c": 3.228}, "sites": [["Hf", "2e", 0, 0.5, 0.5], ["Co", "1a", 0, 0, 0], ["Zn", "1c", 0.5, 0.5, 0]], "relaxed_in": "r²SCAN", "starting_structure": "a calculated one from the Alexandria database"}, "values": {"magnetic_order": "antiferromagnetic", "kind_of_order_is_decided_in_this_method": true, "net_moment_μB_per_formula_unit": 0.0, "site_moments_μB": {"Hf": [0.04, -0.04, 0.0], "Co": [1.57, -1.57]}, "with_spin_orbit": {"sizes_of_spin_moments_μB": {"Co": 1.57}}, "without_it_on_the_same_k_points": {"sizes_of_spin_moments_μB": {"Co": 1.57}}, "list_of_orders": [{"order": "the ground state's order (spins opposed in none of the Co–Co pairs at 3.24 Å and half at 4.56 Å)", "energy_meV_per_magnetic_atom": -13.7}, {"order": "spins opposed in none of the Co–Co pairs at 3.24 Å and 3/4 at 4.56 Å", "energy_meV_per_magnetic_atom": -11.8}, {"order": "spins opposed in none of the Co–Co pairs at 3.24 Å and all at 4.56 Å", "energy_meV_per_magnetic_atom": -8.6}, {"order": "parallel spins", "energy_meV_per_magnetic_atom": 0}, {"order": "spins opposed in all of the Co–Co pairs at 3.24 Å and none at 4.56 Å", "energy_meV_per_magnetic_atom": 20}]}, "ground_state": {"method": "r²SCAN", "program": "dft", "energy_above_hull_meV_per_atom": 56}, "notes_on_the_results": {"notes": ["By their coarse meshes of k-points, the list's energies can be several meV off.", "Spins are parallel out to 3.23 Å, and opposed in half of the Co–Co pairs at 4.57 Å and in half at 5.59 Å. The spins form alternating (100) layers, 4.6 Å apart.", "This is the lowest state found from 11 collinear starts. The list's distances and energies, per Co, are from rougher runs with fewer k-points, on the structure relaxed from parallel spins. With the two compared states relaxed and with the full k-points, this state lies 17.7 meV per Co below parallel spins. The list leaves out further states, from +9.2 up."]}}